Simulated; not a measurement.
{"formula": "C7H8Cl3N4ORe", "space_group": "P-1", "property": "effective masses", "method": {"name": "r²SCAN+rVV10 without spin–orbit coupling or phonons, as the bare bands' conductivity masses, averaged over each edge's carriers at 300 K", "program": "The DFT code and BoltzTraP2 26.3.1"}, "notes": ["A carrier's mass is the harmonic mean over directions.", "The distance to the next band is the least at one k-point, among the states within 0.1 eV of the edge.", "A density-of-states mass gives the effective density of states at 300 K, and can lie under the conductivity mass where a band isn't parabolic.", "Spin–orbit coupling on its heavy atoms can change the masses markedly.", "Values are capped at 50 mₑ. A heavier mass is only rough, and the interpolation's noise can make it far too light.", "Coordinates of k are in the reciprocal axes of the conventional cell."], "caution": "Some of these results are doubtful; see the notes after them.", "values": {"electron_mass_mₑ": 12, "electron_masses_by_direction_mₑ": {"at 5° from [101]": 8.0, "at 29° from a": 9.9, "at 14° from the normal to the ac plane": 30}, "electron_density_of_states_mass_mₑ": 7.8, "effective_density_of_conduction_states_at_300_K_per_cm3": 5.4e+20, "conduction_bottom_at": "zone-boundary point k = (0, 0.5, −0.5)", "distance_to_the_next_conduction_band_eV": 0.0, "hole_mass_mₑ": 11, "hole_masses_by_direction_mₑ": {"at 8° from [110]": 4.2, "at 18° from [1−10]": 34, "at 12° from the normal to the ab plane": "over 50"}, "hole_density_of_states_mass_mₑ": 13, "effective_density_of_valence_states_at_300_K_per_cm3": 1.2e+21, "valence_top_at": "zone-boundary point k = (0.5, −0.5, 0.5)", "distance_to_the_next_valence_band_eV": 0.0}, "structure": {"cell": {"a": 6.733, "b": 7.399, "c": 12.209, "alpha": 104.14, "beta": 97.23, "gamma": 102.03}, "sites": [["Re", "2i", 0.1223, 0.1954, 0.2186], ["C", "2i", 0.058, 0.7643, 0.2468], ["C", "2i", 0.1925, 0.8795, 0.4591], ["C", "2i", 0.277, 0.1905, 0.4727], ["C", "2i", 0.2803, 0.0582, 0.5364], ["C", "2i", 0.3147, 0.3339, 0.8487], ["C", "2i", 0.32, 0.0671, 0.8985], ["C", "2i", 0.4421, 0.2477, 0.9056], ["O", "2i", 0.2795, 0.0825, 0.1484], ["N", "2i", 0.1302, 0.2068, 0.8087], ["N", "2i", 0.1295, 0.0431, 0.841], ["N", "2i", 0.1393, 0.9078, 0.3561], ["N", "2i", 0.1929, 0.0985, 0.3625], ["H", "2i", 0.0225, 0.6241, 0.263], ["H", "2i", 0.1719, 0.7687, 0.1908], ["H", "2i", 0.1653, 0.7362, 0.4694], ["H", "2i", 0.328, 0.3453, 0.4993], ["H", "2i", 0.3408, 0.0873, 0.6266], ["H", "2i", 0.3404, 0.4735, 0.833], ["H", "2i", 0.3565, 0.9506, 0.9286], ["H", "2i", 0.398, 0.6916, 0.0538], ["Cl", "2i", -0.0025, 0.6746, 0.9285], ["Cl", "2i", 0.1254, 0.6685, 0.6737], ["Cl", "2i", 0.3644, 0.4913, 0.311]], "relaxed_in": "r²SCAN+rVV10", "starting_structure": "a measured one from the Crystallography Open Database"}, "ground_state": {"method": "r²SCAN+rVV10", "program": "dft", "energy_above_hull_meV_per_atom": 279, "magnetic_order": "none"}, "notes_on_the_results": {"notes": ["Holes, whose edge lies at the zone-boundary point k = (0.5, −0.5, 0.5): 4.21 mₑ at 8° from [110], 33.7 at 18° from [1−10] and 140 at 12° from the normal to the ab plane, with a harmonic mean of 10.9. Their density-of-states mass, with all bands and valleys, is 13.1 mₑ. At the edge's own wavevector, the next band lies 0.02 eV lower. Among the states within 0.1 eV of the edge, that vertical distance falls to zero.", "The gap of these bands, 1.36 eV, is well under HSE06's with spin–orbit coupling, 2.52, so their edges may be other states than the real ones, or have other shapes.", "The remaining notes are on the crystal's structure and ground state.", "In our tests on crystals of molecules, so narrow a gap in r²SCAN+rVV10 was typically 25 to 40% narrower than HSE06's."], "on_the_method": {"known_error": "We have no test on crystals of molecules or on bands as narrow as its electrons' and holes', whose masses depend strongly on the functional, and whose real carriers often hop as small polarons."}}, "run_times": {"this_property": ["r²SCAN+rVV10 single point with band energies, 5 runs (48 atoms, 18 k-points): from 10 s (bands at 1 k-point) to 66 s (bands at 320 k-points) on 16 vCPUs, summing to 2.5 min.", "BoltzTraP2, band interpolation and Boltzmann transport (48 atoms, 6 bands, 314 irreducible k-points): 3 s on 4 vCPUs (Intel Xeon).", "Together these used 40 vCPU-minutes."]}}